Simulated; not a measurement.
{"material": "Al0.75Sc0.25N with Ca on 18.8% of the cation sites and compensating vacancies on 6.25% of the N sites, stress-free", "series": ["Wurtzites with 9 Ca on cation sites and 3 anion vacancies, in a cell of 48 formula units, stress-free: the host changes", "Al0.75Sc0.25N with 9 X on cation sites and 3 anion vacancies, in a cell of 48 formula units, stress-free: the element X changes", "Al0.75Sc0.25N with 3n Ca on cation sites and n anion vacancies, in a cell of 48 formula units, stress-free: the number n changes"], "method": "Plane-wave PAW DFT in our DFT code, with static nuclei, in a neutral periodic cell of 48 formula units, Al27Sc12Ca9N45. Structures were searched with the learned potential PET-MAD, which also proposed the steps, and relaxed on r²SCAN+rVV10's forces at the k-point (¼, ¼, ¼). Values in r²SCAN, PBEsol and LDA are each relaxed again in that functional, on its own lattice, and HSE06's are single points on the r²SCAN+rVV10 structures. Energies, gaps and charges are taken on four k-points that include Γ, after a search for lower electronic states, which also tries spin in the main method, and in the others if the gap is narrow. A gap is between the last filled and the first empty level there, a defect's included. The smooth cutoff is centred at 570 eV, or 510 eV in HSE06. The cell's size and c/a are free, and it keeps its hexagonal or cubic shape. The cations are in one fixed quasi-random arrangement. Coordinations are Hoppe's effective ones, with their weighted bond lengths. PET-MAD tried each compensating vacancy or guest anion on each site in turn, separately in each stress-free phase. The layered structure is the wurtzite's own cell, relaxed with each column's mean buckling held at zero, so it needn't be a minimum. Rock salt and zinc blende have a quasi-random arrangement of their own. Two cells' levels are lined up by the mean electrostatic potential at their N atoms. There is no vibrational, surface or interface energy.", "known_errors": ["The checks against measurements give mean differences, for r²SCAN+rVV10 unless another method is named. Our marks were set beforehand. A value's is in brackets, and changes between compositions or stresses have to be within 50% of their size, with 80% going the right way.", "The lattice constant a, against AlScN and GaScN films: 0.8% off on 13 values (mark 1%); the changes are 31% off; 9 of 9 go the right way. This met our marks.", "The ratio c/a, against AlScN, AlBN, GaScN and ZnMgO films: 0.9% off on 20 values (mark 1.5%); the changes are 33% off; 12 of 12 go the right way. This met our marks.", "The HSE06 gap, against AlScN, AlBN, AlYN and ZnMgO films: 12% off on 13 values (mark 10%); the changes are 39% off; 7 of 8 go the right way. This missed our marks.", "The dopant's share past which rock salt is lower than wurtzite, against where it first appears in films: 33% off on 4 values (mark 25%). This missed our marks. It's 49% against 35 to 40% in AlScN, 37% against 58% in ZnMgO, and 19% against 30% in AlCrN.", "Other dopants weren't checked, nor the effects of vacancies or strain.", "VASP's r²SCAN+rVV10 differs by 1% on 7 energies (of 339 meV per formula unit on average).", "In undoped crystals, on 33 energies (of 350 meV per formula unit on average), the differences from the RPA are 3% for r²SCAN+rVV10, 5% for r²SCAN, 9% for PBEsol, 6% for LDA and 4% for HSE06.", "A doped cell's stress-free phases are searched twice, the second time harder. So a lower form may remain.", "Another quasi-random arrangement of the dopants changed 36 energies between phases by 5% on average, and 27 meV per formula unit at most."], "doubts": ["Some of these results are doubtful; see the notes after them."], "energy_over_the_wurtzite_phase_meV_per_formula_unit": {"layered hexagonal (held flat)": {"r²SCAN+rVV10": 26.2, "r²SCAN": 28.8, "HSE06": 26.2, "methods_agree_on_the_sign": "yes among these, but the wurtzite phase isn't kept in PBEsol and LDA"}, "rock salt": {"r²SCAN+rVV10": 33.7, "HSE06": 50.1, "methods_agree_on_the_sign": "yes among these, but the wurtzite phase isn't kept in PBEsol and LDA, and there is no value in r²SCAN"}, "zinc blende": {"r²SCAN+rVV10": 102.3, "r²SCAN": 97.5, "HSE06": 107.2, "methods_agree_on_the_sign": "yes among these, but the wurtzite phase isn't kept in PBEsol and LDA"}}, "lowest_of_these": {"r²SCAN+rVV10": "wurtzite", "r²SCAN": "wurtzite", "HSE06": "wurtzite"}, "changes": {"from": "AlN with Sc on 25% of the cation sites, stress-free", "the layered hexagonal (held flat) phase's energy over the wurtzite phase's, in meV per formula unit": {"r²SCAN+rVV10": -85.4, "r²SCAN": -93.5, "HSE06": -83.5, "methods_agree_on_the_sign": "yes among these, but the wurtzite phase isn't kept in PBEsol and LDA"}, "the rock salt phase's energy over the wurtzite phase's, in meV per formula unit": {"r²SCAN+rVV10": -124.0, "HSE06": -110.2, "methods_agree_on_the_sign": "yes among these, but the wurtzite phase isn't kept in PBEsol and LDA, and there is no value in r²SCAN"}, "the zinc blende phase's energy over the wurtzite phase's, in meV per formula unit": {"r²SCAN+rVV10": 2.5, "r²SCAN": -1.4, "HSE06": 3.5, "methods_agree_on_the_sign": "too close to tell among these, but the wurtzite phase isn't kept in PBEsol and LDA"}, "the wurtzite phase's gap, in eV": {"r²SCAN+rVV10": -2.4, "r²SCAN": -2.34, "HSE06": -2.59, "methods_agree_on_the_sign": "yes among these, but the wurtzite phase isn't kept in PBEsol and LDA"}, "the wurtzite phase's last filled and first empty levels, in eV": {"HSE06": [0.93, -1.66]}}, "phases": {"wurtzite": {"search": "PET-MAD relaxed 423 starts, of which 219 kept this phase, and r²SCAN+rVV10 refined 6.", "r²SCAN+rVV10": {"a_A": 3.491, "c_A": 4.567, "c_over_a": 1.308, "mean_u": 0.4618, "least_and_most_buckling_of_a_column_A": [-0.11, 0.48], "volume_per_cation_site_A3": 24.1, "by_element": {"Al": {"coordination": 3.9, "bond_A": 1.924, "bader_charge_e": 2.48}, "Ca": {"coordination": 4.3, "bond_A": 2.348, "bader_charge_e": 1.43}, "Sc": {"coordination": 4.4, "bond_A": 2.116, "bader_charge_e": 1.88}, "N": {"coordination": 3.6, "bond_A": 1.977, "bader_charge_e": -2.27}}}, "r²SCAN": {"a_A": 3.495, "c_A": 4.587}, "gap_eV": {"r²SCAN+rVV10": 1.53, "r²SCAN": 1.63, "HSE06": 2.22}, "lowest_sites_found": [{"what": "anion vacancy", "bonded_sites": ["Al", "Al", "Al", "Ca"], "nearest_dopant_A": 2.1, "nearest_vacancy_A": 4.6}, {"what": "anion vacancy", "bonded_sites": ["Al", "Al", "Ca", "Ca"], "nearest_dopant_A": 2.1, "nearest_vacancy_A": 4.6}, {"what": "anion vacancy", "bonded_sites": ["Al", "Al", "Al", "Sc"], "nearest_dopant_A": 4.1, "nearest_vacancy_A": 5.8}]}, "layered hexagonal (held flat)": {"r²SCAN+rVV10": {"a_A": 3.546, "c_A": 4.374, "c_over_a": 1.233, "mean_u": 0.5, "least_and_most_buckling_of_a_column_A": [0.0, 0.0], "volume_per_cation_site_A3": 23.82, "by_element": {"Al": {"coordination": 4.0, "bond_A": 1.95, "bader_charge_e": 2.48}, "Ca": {"coordination": 4.4, "bond_A": 2.321, "bader_charge_e": 1.42}, "Sc": {"coordination": 4.6, "bond_A": 2.12, "bader_charge_e": 1.88}, "N": {"coordination": 3.9, "bond_A": 2.005, "bader_charge_e": -2.27}}}, "r²SCAN": {"a_A": 3.554, "c_A": 4.38}, "PBEsol": {"a_A": 3.546, "c_A": 4.367}, "LDA": {"a_A": 3.514, "c_A": 4.328}, "gap_eV": {"r²SCAN+rVV10": 1.13, "r²SCAN": 1.21, "PBEsol": 0.76, "LDA": 0.74, "HSE06": 1.82}, "last_filled_and_first_empty_levels'_shifts_from_the_wurtzite_phase_eV": {"HSE06": [0.25, -0.15]}}, "rock salt": {"search": "PET-MAD relaxed 267 starts, of which 249 kept this phase, and r²SCAN+rVV10 refined 14.", "r²SCAN+rVV10": {"a_A": 4.422, "volume_per_cation_site_A3": 21.62, "by_element": {"Al": {"coordination": 4.4, "bond_A": 1.973, "bader_charge_e": 2.48}, "Sc": {"coordination": 5.0, "bond_A": 2.183, "bader_charge_e": 1.87}, "Ca": {"coordination": 5.2, "bond_A": 2.393, "bader_charge_e": 1.42}, "N": {"coordination": 4.2, "bond_A": 2.041, "bader_charge_e": -2.27}}}, "PBEsol": {"a_A": 4.401}, "LDA": {"a_A": 4.357}, "gap_eV": {"r²SCAN+rVV10": 1.43, "PBEsol": 1.02, "LDA": 0.99, "HSE06": 2.11}, "last_filled_and_first_empty_levels'_shifts_from_the_wurtzite_phase_eV": {"HSE06": [0.14, 0.04]}, "lowest_sites_found": [{"what": "anion vacancy", "bonded_sites": ["Al", "Al", "Al", "Al", "Sc", "Sc"], "nearest_dopant_A": 3.8, "nearest_vacancy_A": 5.4}, {"what": "anion vacancy", "bonded_sites": ["Al", "Al", "Al", "Al", "Al", "Ca"], "nearest_dopant_A": 2.2, "nearest_vacancy_A": 5.4}, {"what": "anion vacancy", "bonded_sites": ["Al", "Al", "Al", "Ca", "Ca", "Sc"], "nearest_dopant_A": 2.2, "nearest_vacancy_A": 5.4}]}, "zinc blende": {"search": "PET-MAD relaxed 446 starts, of which 142 kept this phase, and r²SCAN+rVV10 refined 7.", "r²SCAN+rVV10": {"a_A": 4.63, "volume_per_cation_site_A3": 24.81, "by_element": {"Al": {"coordination": 3.8, "bond_A": 1.898, "bader_charge_e": 2.46}, "Sc": {"coordination": 3.9, "bond_A": 2.08, "bader_charge_e": 1.84}, "Ca": {"coordination": 3.3, "bond_A": 2.303, "bader_charge_e": 1.42}, "N": {"coordination": 3.4, "bond_A": 1.956, "bader_charge_e": -2.25}}}, "r²SCAN": {"a_A": 4.64}, "PBEsol": {"a_A": 4.631}, "LDA": {"a_A": 4.587}, "gap_eV": {"r²SCAN+rVV10": 1.28, "r²SCAN": 1.37, "PBEsol": 1.06, "LDA": 1.08, "HSE06": 1.97}, "last_filled_and_first_empty_levels'_shifts_from_the_wurtzite_phase_eV": {"HSE06": [-0.25, -0.49]}, "lowest_sites_found": [{"what": "anion vacancy", "bonded_sites": ["Al", "Al", "Ca", "Ca"], "nearest_dopant_A": 2.0, "nearest_vacancy_A": 5.7}, {"what": "anion vacancy", "bonded_sites": ["Al", "Al", "Ca", "Ca"], "nearest_dopant_A": 2.0, "nearest_vacancy_A": 3.3}, {"what": "anion vacancy", "bonded_sites": ["Al", "Ca", "Ca", "Ca"], "nearest_dopant_A": 2.0, "nearest_vacancy_A": 3.3}]}}, "r²SCAN+rVV10_structure_of_the_wurtzite_phase": {"cell_A": [[10.473, 0.0, 0.0], [0.0, 12.093, 0.0], [0.0, 0.0, 9.134]], "fractional_positions": {"Al": "0.9996 0.9942 0.0184; 0.1747 0.2482 0.9842; 0.0142 0.1567 0.2059; 0.1783 0.4020 0.2457; 0.0016 0.9647 0.5205; 0.0063 0.1561 0.7729; 0.0229 0.4794 0.0284; 0.1623 0.9173 0.2555; 0.0149 0.5022 0.4460; 0.1661 0.7500 0.5263; 0.0022 0.6870 0.7394; 0.1636 0.9219 0.7674; 0.3210 0.1604 0.2698; 0.4986 0.4122 0.2171; 0.4917 0.2274 0.4879; 0.3337 0.4978 0.0278; 0.4958 0.7539 0.0064; 0.4971 0.9195 0.2557; 0.4907 0.7525 0.5108; 0.4989 0.9157 0.7685; 0.8448 0.2432 0.0370; 0.6696 0.1654 0.2513; 0.8208 0.2625 0.4714; 0.8008 0.7760 0.9964; 0.8325 0.9293 0.2544; 0.6904 0.5070 0.4876; 0.8367 0.9254 0.7746", "Ca": "0.1272 0.2424 0.5054; 0.1663 0.4336 0.7537; 0.9952 0.6836 0.2583; 0.6640 0.0057 0.5010; 0.6883 0.1833 0.7362; 0.8730 0.4132 0.7319; 0.6852 0.4962 0.9876; 0.8237 0.7545 0.5049; 0.6639 0.6667 0.7425", "Sc": "0.1588 0.7410 0.9797; 0.3240 0.9959 0.0021; 0.4925 0.2445 0.0216; 0.3290 0.9824 0.4968; 0.3280 0.1628 0.7375; 0.5002 0.4135 0.7628; 0.3284 0.6797 0.2416; 0.3282 0.5096 0.4819; 0.3370 0.6708 0.7465; 0.6631 0.0057 0.9980; 0.8420 0.4115 0.2430; 0.6521 0.6756 0.2399", "N": "0.0078 0.0037 0.2266; 0.1631 0.2385 0.2329; 0.1613 0.4234 0.4744; 0.0057 0.0018 0.7186; 0.1541 0.2407 0.7683; 0.9929 0.1570 0.9893; 0.1837 0.4063 0.0172; 0.0220 0.4956 0.2348; 0.1701 0.7691 0.2018; 0.0179 0.6481 0.5266; 0.1506 0.8989 0.4665; 0.1601 0.7674 0.7347; 0.0318 0.5946 0.8976; 0.1473 0.9213 0.9708; 0.3246 0.0004 0.2393; 0.4808 0.2541 0.2556; 0.3328 0.1566 0.4817; 0.3295 0.9863 0.7371; 0.4886 0.2562 0.6952; 0.3275 0.1656 0.9823; 0.4852 0.4148 0.0021; 0.3418 0.4892 0.2442; 0.4905 0.7669 0.2163; 0.3227 0.6818 0.4836; 0.4917 0.9002 0.4620; 0.3538 0.5058 0.7023; 0.4879 0.7677 0.7218; 0.3399 0.6554 0.9885; 0.4939 0.9095 0.9802; 0.6600 0.0069 0.2337; 0.8583 0.2319 0.2582; 0.6622 0.1983 0.4578; 0.8554 0.4283 0.4711; 0.6673 0.9875 0.7567; 0.8979 0.2274 0.6447; 0.6819 0.1856 0.0175; 0.8740 0.3915 0.0033; 0.6529 0.4794 0.2684; 0.8166 0.7749 0.2087; 0.6363 0.6571 0.4755; 0.8499 0.9291 0.4588; 0.6715 0.4749 0.6954; 0.8552 0.7698 0.7750; 0.6562 0.6832 0.9948; 0.8418 0.9308 0.9862"}}, "notes_on_the_results": {"doubts": ["In PBEsol, the wurtzite phase flattened into the non-polar layered structure. It ended with a mean buckling of 0.14 Å, 14 columns flat, and its atoms 0.23 Å rms sideways from their sites.", "In LDA, the wurtzite phase flattened into the non-polar layered structure. It ended with a mean buckling of 0.12 Å, 14 columns flat, and its atoms 0.23 Å rms sideways from their sites.", "In r²SCAN, the rock salt phase distorted past our own limit of 0.40 Å rms. It ended 0.42 Å rms from that lattice's sites."]}, "run_times": ["one phase's search with PET-MAD, and its r²SCAN+rVV10 relaxations in our DFT code, 6 runs (93 atoms): 581 to 3,759 s each on 8 vCPUs (AMD EPYC, Intel Xeon).", "one route's r²SCAN+rVV10 relaxations and elastic bands in our DFT code, with starts and steps from PET-MAD (93 atoms): 259 s on 8 vCPUs (Intel Xeon).", "r²SCAN+rVV10 single points in our DFT code, with a search for lower electronic states and Bader charges (93 atoms): 1,348 s on 8 vCPUs (Intel Xeon).", "the phases, bands and saddle relaxed again in r²SCAN, in our DFT code, with steps from PET-MAD (93 atoms): 256 s on 8 vCPUs (AMD EPYC).", "r²SCAN single points in our DFT code, with a search for lower electronic states (93 atoms): 219 s on 8 vCPUs (Intel Xeon).", "the phases, bands and saddle relaxed again in PBEsol, in our DFT code, with steps from PET-MAD (93 atoms): 440 s on 8 vCPUs (Intel Xeon).", "PBEsol single points in our DFT code, with a search for lower electronic states (93 atoms): 65 s on 8 vCPUs (Intel Xeon).", "the phases, bands and saddle relaxed again in LDA, in our DFT code, with steps from PET-MAD (93 atoms): 186 s on 8 vCPUs (Intel Xeon).", "LDA single points in our DFT code, with a search for lower electronic states (93 atoms): 48 s on 8 vCPUs (AMD EPYC 9755).", "HSE06 single points in our DFT code, with a search for lower electronic states (93 atoms): 73 s on one H100."]}